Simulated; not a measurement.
{"formula": "TiNiSn", "space_group": "F-43m", "property": "relaxed structure and ground state", "method": {"name": "rev-vdW-DF2", "program": "VASP 6.6.1", "in_general": "The crystal is relaxed with density functional theory in VASP, a plane-wave PAW code, using rev-vdW-DF2, a nonlocal van der Waals functional, with spin. DFT starts from a learned potential's guess (PET-MAD or PET-OMat) where that lies near the starting structure, and from the starting structure too where the guess goes far. A few collinear magnetic orders are tried wherever a moment survives, and the relaxation keeps the starting symmetry unless such an order lowers it. All this is at 0 K, for perfectly ordered crystals, without zero-point energy, spin–orbit coupling or a Hubbard U. VASP gives the energies, forces and stresses, and our own optimiser moves the atoms and the cell, with the stress corrected for the finite cutoff."}, "values": {"volume_Å3_per_atom": 17.23, "density_g_per_cm3": 7.24, "formation_energy_eV_per_atom": -0.561, "band_gap_eV": 0.45, "least_direct_gap_eV": 1.17, "magnetic_order": "none"}, "structure": {"cell": {"a": 5.914}, "sites": [["Ti", "4a", 0, 0, 0], ["Ni", "4c", 0.25, 0.25, 0.25], ["Sn", "4b", 0.5, 0.5, 0.5]], "relaxed_in": "rev-vdW-DF2", "starting_structure": "a calculated one from the Materials Project", "before_relaxation": {"space_group": "F-43m", "cell": {"a": 5.907}, "sites": [["Ti", "4a", 0, 0, 0], ["Ni", "4c", 0.25, 0.25, 0.25], ["Sn", "4b", 0.5, 0.5, 0.5]]}}, "notes_on_the_results": {"notes": ["Relaxed TiNiSn: space group F-43m, 3 atoms in the primitive cell, 17.23 Å³ per atom, 7.24 g/cm³", "Neighbours: Ti has 4 Ni at 2.56 Å and 6 Sn at 2.96 Å. Ni has 4 Sn at 2.56 Å and 4 Ti at 2.56 Å. Sn has 4 Ni at 2.56 Å and 6 Ti at 2.96 Å.", "Formation energy: −0.561 eV per atom, from ω-Ti (space group P6/mmm; rev-vdW-DF2 puts this form 11 meV per atom lower than hcp Ti), ferromagnetic fcc Ni (space group Fm-3m) and grey Sn (space group Fd-3m).", "Magnetism: no moments survive from a start with parallel spins.", "Band gap (rev-vdW-DF2): 0.45 eV, indirect, from Γ to X. The least direct gap is 1.17 eV, at X."]}, "run_times": {"this_calculation": ["VASP, rev-vdW-DF2 single point, 3 runs (3 atoms): from 19 s (5×5×5 k-mesh, spin-polarised, light settings) to 34 s (8×8×8 k-mesh) on 16 vCPUs, summing to 73 s.", "The learned potential PET-OMat, finite-difference Hessian to precondition DFT's relaxation (3 atoms): 11 s on 4 vCPUs (AMD EPYC).", "VASP, rev-vdW-DF2 relaxation (3 atoms, 6×6×6 k-mesh, 3 steps): 65 s on 16 vCPUs (AMD EPYC).", "VASP, rev-vdW-DF2 single point with band energies (3 atoms, 7×7×7 k-mesh, bands at 133 k-points): 57 s on 16 vCPUs (Intel Xeon).", "Together these used 53 vCPU-minutes."]}}